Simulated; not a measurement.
{"formula": "Cs2VBr5Cl", "space_group": "Fmm2", "property": "magnetic ordering temperature, exchange couplings and magnons", "method": {"name": "r²SCAN+U+rVV10 (U = 1 eV on V) fit to collinear orders' energies, with a classical Monte Carlo", "program": "The DFT code and UppASD 6.0.2", "known_error": "On oxides and fluorides with a U it was mostly too low, and came within a quarter of the measured ordering temperature for 7 of 9 in our first test but only 1 of 11 in a second, where it gave 0.1 to 2 times the measured one, and it was far too high for a ferromagnetic iodide."}, "notes": ["These values belong to the calculated collinear order, which may well not be the real one, and another order would have others.", "The couplings are from the energies of collinear orders, with the relaxed crystal held. 12 runs were made, in cells of up to 36 atoms. The k-meshes have 16 to 36 points.", "The Curie–Weiss temperature is much rougher than an ordering temperature, and can have the wrong sign where couplings compete.", "A coupling's neighbours are the number of such pairs that an atom of its first site has, on average.", "With the same couplings, quantum spins S would have mean-field and Curie–Weiss temperatures (S + 1)/S times as large as these classical ones.", "With a U the couplings and magnons may still be too strong. Classical spins order too low, which can hide that in the temperature.", "The remaining notes are on the crystal's structure and ground state.", "In our tests on five chlorides and bromides, the gap in r²SCAN with a U was up to 1.5 eV too narrow.", "r²SCAN+U+rVV10 can choose the wrong magnetic order, or give one to a crystal that really has none.", "A U can give moments to a compound with one d electron that really has none, as it does the metal SrVO₃, and VO₂, whose ions really pair.", "With a U, an order of the d orbitals can distort a crystal far more than it really does."], "caution": "The crystal's structure or ground state is in some doubt; see the notes after the results.", "values": {"curie_temperature_K": 2.0, "mean_field_temperature_K": 2.8, "curie_weiss_temperature_K": 2.8, "model_keeps_the_order": true, "magnon_bandwidth_meV": 3.6, "spin_wave_stiffness_meV_Å2": 11, "exchange_stiffness_pJ_per_m": 0.02, "mean_spins_with_what_they_induce_μB": {"V": 1.0}, "chief_couplings": [{"pair": "V–V", "distance_Å": 7.4, "neighbours": 4, "J_meV": -0.04}, {"pair": "V–V", "distance_Å": 7.45, "neighbours": 4, "J_meV": 0.12}, {"pair": "V–V", "distance_Å": 7.45, "neighbours": 4, "J_meV": 0.11}]}, "structure": {"cell": {"a": 10.457, "b": 10.623, "c": 10.46}, "sites": [["Cs", "8b", 0.25, 0.25, 0], ["V", "4a", 0, 0, 0.2475], ["Br", "4a", 0, 0, 0.4852], ["Br", "8c", 0, 0.2363, 0.2497], ["Br", "8d", 0.238, 0, 0.2502], ["Cl", "4a", 0, 0, 0.0277]], "relaxed_in": "r²SCAN+U+rVV10 (U = 1 eV on V)", "starting_structure": "a calculated one from the Alexandria database"}, "ground_state": {"method": "r²SCAN+U+rVV10", "program": "dft", "energy_above_hull_meV_per_atom": 8, "magnetic_order": "ferromagnetic", "kind_of_order_is_decided_in_this_method": false}, "notes_on_the_results": {"notes": ["They are fitted to E = −Σ J e·e over pairs of unit vectors, so a positive J favours parallel spins. There are 3 couplings, out to 7.5 Å, which take in those of longer bonds. The fit misses the energies by 0.00 meV per spin, where those energies span 0.89 meV per spin.", "All of one atom's couplings add up to: V +0.72 meV.", "In the model this order is stable against every small turn, so no spiral, canting or other order lies lower.", "The magnons are from linear spin-wave theory without anisotropy. Their stiffness is the geometric mean of three principal values that run from 7.0 to 25 meV Å².", "The remaining notes are on the crystal's structure and ground state.", "The crystal's relaxation began in space group I4mm with 9 atoms in the primitive cell, and didn't keep that symmetry.", "The magnetic order is undecided, since the lowest states are too close to rank with confidence. The spins lie 7.4 Å or more apart and hardly couple, so they would be paramagnetic at all but the lowest temperatures.", "The gap depends on the order: in r²SCAN+U+rVV10 and on the same k-points, another state, with opposed spins and no net moment, has a gap that is 0.14 eV wider."]}, "run_times": {"this_property": ["r²SCAN+U+rVV10 single point, 12 runs (spin-polarised): from 10 s (18 atoms, 32 k-points) to 47 s (36 atoms, 16 k-points) on 16 vCPUs, summing to 4.8 min.", "UppASD, classical Heisenberg Monte Carlo temperature scan with the model's ground state and spin waves (1 spin and 6 couplings per cell, supercells of some thousands of spins): 16 s on 16 vCPUs (Intel Xeon).", "Together these used 80 vCPU-minutes."]}}